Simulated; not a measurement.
{"material": "amorphous Al₆₀Ta₄₀ oxide", "nominal_atomic_percent": {"Al": 20.69, "O": 65.52, "Ta": 13.79}, "how_its_cells_were_made": "The learned potential PET-MAD-S 1.6 cooled 6 melts of about 99 atoms (starting temperature 4000 to 4300 K) at 89 to 95 K/ps, with its pressure corrected to DFT's, to 45% of their starting temperature, and then to 300 K in a few ps. VASP, in r²SCAN+rVV10 without spin, then relaxed each glass's atoms and volume at 0 K. Springs kept the hot anions from pairing. So fast a quench leaves more disorder than a real glass has, and the composition may really crystallise or unmix.", "cell": "Number 4 of 6. One cell's values scatter about the glass's.", "atoms_in_the_cell": {"Al": 21, "O": 64, "Ta": 13}, "structure": {"method": "A learned potential's quench, last relaxed in r²SCAN+rVV10 by our DFT code.", "cubic_cell_side_angstrom": 10.838, "positions_angstrom": {"Al": [[0.21, 0.51, 3.64], [6.1, 3.08, 2.94], [10.6, 7.18, 1.35], [7.03, 4.76, 8.27], [6.43, 5.35, 5.54], [9.91, 4.31, 0.56], [4.02, 6.72, 4.22], [1.86, 10.44, 7.11], [7.04, 10.05, 7.89], [7.34, 9.29, 10.71], [8.04, 6.28, 0.24], [7.41, 3.57, 10.76], [5.64, 7.55, 1.75], [4.12, 4.21, 6.48], [7.08, 0.84, 1.43], [4.3, 10.07, 1.11], [6.05, 2.28, 7.27], [2.84, 2.56, 8.36], [9.93, 10.33, 0.92], [7.75, 1.35, 9.17], [3.06, 3.85, 3.32]], "O": [[8.11, 7.84, 10.46], [7.12, 5.22, 10.0], [10.73, 6.91, 4.76], [0.54, 9.61, 3.79], [7.7, 1.78, 0.08], [2.93, 4.3, 7.79], [7.13, 1.64, 2.98], [2.91, 3.83, 1.38], [2.54, 5.44, 10.14], [10.78, 8.81, 0.73], [1.98, 1.4, 7.05], [8.58, 4.54, 7.42], [9.23, 3.6, 9.97], [8.36, 4.38, 1.44], [0.13, 0.07, 10.35], [2.23, 10.19, 8.76], [5.1, 7.84, 3.4], [3.77, 10.04, 2.76], [2.97, 10.29, 5.71], [7.0, 6.49, 1.75], [5.95, 8.82, 8.54], [5.92, 4.07, 6.76], [10.75, 0.71, 1.9], [6.46, 10.08, 3.92], [1.41, 6.73, 1.66], [1.66, 1.4, 4.18], [8.19, 10.28, 1.2], [6.58, 6.28, 7.37], [6.33, 0.78, 8.12], [4.64, 5.85, 5.65], [5.07, 8.58, 5.92], [3.65, 5.5, 3.05], [5.28, 0.74, 0.94], [1.18, 7.62, 9.25], [4.37, 2.66, 2.9], [6.81, 3.04, 8.86], [3.36, 3.46, 5.07], [1.36, 2.37, 9.43], [2.77, 7.86, 4.62], [0.07, 3.58, 6.38], [4.76, 0.82, 4.86], [7.08, 1.93, 5.82], [0.69, 9.24, 6.65], [7.5, 6.54, 4.77], [7.94, 10.35, 9.41], [0.34, 4.85, 8.73], [6.57, 4.42, 3.94], [9.47, 0.68, 4.41], [1.38, 4.37, 3.79], [4.38, 6.82, 0.81], [1.39, 6.02, 6.49], [3.57, 6.99, 8.08], [7.74, 10.12, 6.3], [4.24, 2.3, 7.09], [3.97, 2.59, 9.8], [2.94, 9.27, 0.3], [5.8, 9.08, 0.83], [5.92, 3.39, 1.07], [9.9, 6.02, 0.24], [9.19, 1.74, 8.17], [9.41, 7.0, 2.6], [2.64, 1.21, 0.92], [0.33, 3.27, 1.09], [9.48, 4.63, 4.15]], "Ta": [[1.8, 5.93, 8.37], [7.67, 0.49, 4.86], [5.19, 7.55, 7.43], [4.22, 2.46, 0.77], [1.43, 9.24, 10.12], [8.19, 5.74, 3.25], [9.91, 3.47, 8.06], [4.64, 9.74, 4.37], [2.89, 5.79, 1.07], [0.27, 4.97, 5.09], [3.09, 1.51, 5.41], [1.01, 8.35, 5.04], [0.96, 1.72, 0.29]]}}, "density": {"method": "The volume that VASP's r²SCAN+rVV10 gave after the learned potential's quench.", "known_error": "It was 4% from the measured density (root mean square) in 45 oxide glasses and dense films.", "g_per_cm3": 5.14}, "thermal_conductivity": {"method": "Calculated by the harmonic theory of Allen and Feldman, in r²SCAN+rVV10 without spin, by our plane-wave PAW DFT code. That relaxed the cell's atoms again at its volume, to 0.003 eV/Å, and found its force constants by perturbation theory, at 500 eV and Γ. They were interpolated to 4×4×4 wavevectors, with the long-ranged forces of the Born charges. A mode's diffusivity sums its couplings to the others by the heat flux, and we gave that sum's delta function a Gaussian's standard deviation of 1.4 meV, which is four spacings of the lower half of the modes. The modes have Bose–Einstein statistics, and the structure is frozen at every temperature. Anharmonicity, the long free paths of sound waves, any electrons' heat and a film's interfaces are left out.", "known_error": "It usually reads low, and it failed its check on films. For about 55 bulk oxide glasses at room temperature, it gave a median 0.8 of the measured value, and 0.65 to 1.1 for eight in ten. About a quarter of those were measured as diffusivities, which we multiplied by our own heat capacities. For 19 oxide and nitride films the median was 0.8 too, but that range was 0.5 to 1.6, and it predicted the changes between one laboratory's films no better than assuming none. In–Zn and In–Ga–Zn oxides read 0.45 to 0.75, and no oxide of Hf or Zr could be checked. Other temperatures are nearly unchecked, and the cold values can be much lower still, as Si₃N₄'s was at 100 K.", "cautions": ["Some of these results are doubtful; see the notes after them."], "at_300_k_w_per_m_k": 0.762, "along_x_y_and_z_at_300_k_w_per_m_k": [0.709, 0.797, 0.78], "by_temperature_w_per_m_k": {"100 K": 0.357, "150 K": 0.506, "200 K": 0.616, "250 K": 0.699, "300 K": 0.762, "400 K": 0.846, "500 K": 0.896, "600 K": 0.927}, "notes_on_the_results": {"cautions": ["In this cell, some interpolated modes away from Γ are imaginary, and are left out."]}}, "dielectric_response": {"method": "Perturbation theory in r²SCAN+rVV10 by our DFT code, on a shifted 2×2×2 mesh, with the ions' part from the harmonic modes at Γ. One soft mode can dominate that part in a cell.", "known_error": "These weren't themselves checked against measurements. In 356 oxide cells both constants were a median 2% above those of a method in VASP, whose static constant erred by about 25% against measured oxides. That one was 1.6 to 1.8 times too high for five of nine films with much La or Zr, and only 0.4 to 0.6 of the four highest measured constants, those of Nb₂O₅, SrTa₂O₆, LaLuO₃ and a bismuth borate.", "electronic_dielectric_constant": 3.24, "static_dielectric_constant": 11.9, "mean_born_charges_e": {"Al": 2.95, "O": -2.03, "Ta": 5.24}}, "run_times": ["r²SCAN+rVV10 relaxation, perturbation theory with a field and Allen–Feldman sums in our DFT code (98 atoms): 446 s on 16 vCPUs (AMD EPYC)."]}